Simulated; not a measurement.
{"formula": "LiCdZn2F8", "space_group": "C2/m", "property": "plasma frequency and Fermi velocity", "method": {"name": "r²SCAN", "program": "The DFT code and BoltzTraP2 26.3.1", "known_error": "In our tests on 28 metals, its plasma frequencies missed the measured ones by 13% in the median and were mostly too high, most of all in the magnets Fe and FeSn, at 1.7 and 2.6 times the measured."}, "notes": ["BoltzTraP2 interpolated the bands from 1059 irreducible k-points. The sums over the Fermi surface are at 300 K, without spin–orbit coupling. The plasma frequency is Drude's, unscreened. All electrons are taken to have one mean free path λ, which isn't calculated. Correlations that make electrons heavier are left out.", "These are the figures of the magnetic order that is given, and can change much with that order.", "The remaining notes are on the crystal's structure and ground state.", "Without a U, r²SCAN can turn an insulating oxide or halide with moments into a metal.", "r²SCAN can give a metal moments that are too large, or that the real one lacks, and can choose the wrong order."], "values": {"plasma_frequency_eV": 1.31, "rms_fermi_velocity_1e5_m_per_s": 1.45, "resistivity_times_mean_free_path_1e-16_ohm_m2": 47.2, "lowest_plasma_frequency_eV": 0.5, "highest_plasma_frequency_eV": 2.0, "resistivity_times_mean_free_path_along_best_axis_1e-16_ohm_m2": 23.2, "resistivity_times_mean_free_path_along_worst_axis_1e-16_ohm_m2": 204, "spin_polarisation_of_current_percent": -100}, "structure": {"cell": {"a": 6.874, "b": 6.593, "c": 6.327, "beta": 91.57}, "sites": [["Li", "2a", 0, 0, 0], ["Cd", "2c", 0, 0, 0.5], ["Zn", "4i", 0.5005, 0, 0.7641], ["F", "4i", 0.3057, 0, 0.0045], ["F", "4i", 0.3202, 0, 0.5091], ["F", "8j", 0.0013, 0.2094, 0.7647]], "relaxed_in": "r²SCAN", "starting_structure": "a calculated one from the Alexandria database"}, "ground_state": {"method": "r²SCAN", "program": "dft", "energy_above_hull_meV_per_atom": 34, "magnetic_order": "ferromagnetic", "kind_of_order_is_decided_in_this_method": false}, "notes_on_the_results": {"notes": ["The plasma frequency is 2.00 eV along b, 0.96 at 14° from [101] and 0.50 at 19° from [10−1], with a root mean square of 1.31.", "The resistivity times λ is 23.2 × 10⁻¹⁶ Ω m² along b, 64.2 at 18° from [101] and 204 at 23° from [10−1], with a harmonic mean of 47.2.", "The mean plasma frequency is 0.02 eV for the majority spin and 1.31 eV for the minority spin, which add in squares. In these sums the two spins have 0.00 and 0.37 states per eV and atom. With one relaxation time, the current's spin polarisation is 100%, in favour of the minority spin.", "The remaining notes are on the crystal's structure and ground state.", "The ground state's Fermi level lies about 0.4 eV below a gap of about 4.7 eV, with 1 hole between them for every 12 atoms."]}, "run_times": {"this_property": ["r²SCAN single point with band energies, 6 runs (12 atoms, 640 k-points, spin-polarised): from 30 s (bands at 141 k-points) to 56 s (bands at 530 k-points) on 16 vCPUs (Intel Xeon), summing to 4.0 min.", "BoltzTraP2, band interpolation and Boltzmann transport, 3 runs (12 atoms, 7 bands): from 4 s (141 irreducible k-points) to 6 s (1,059 irreducible k-points) on 4 vCPUs (AMD EPYC), summing to 14 s.", "Together these used 64 vCPU-minutes."]}}